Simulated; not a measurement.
{"formula": "Ba2O(OH)2", "space_group": "C2/m", "property": "orbital make-up of the electronic states", "method": {"name": "r²SCAN, with Löwdin's projections of the states", "program": "our DFT code", "known_error": "In our tests on 61 crystals, our DFT code and VASP agreed within 0.05 eV on a centre and 1 point on a share nine times in ten, but another choice of orbitals often changes a share by 10 to 60% of itself, and typically moves a centre by 0.1 eV, or by 0.3 for an early metal's d and 0.7 for a metal's p."}, "notes": ["Our DFT code projects the states on free atoms' orbitals, made orthogonal by Löwdin's method, and our own script averages over energy, so counts and shares are approximate.", "A shell's centre is the mean energy of the middle 80% of its filled states, over all its element's atoms, and its marks are the means around their 10% and 90% points. Its count includes its share of the bonds, so a formally empty shell has one too.", "What a shell has below the lowest energy that is counted, as in the 2s bands of N, O and F, is left out, so its count can be short.", "Energies are from the valence-band top, and states are counted down to −12 eV, or −17 for Ba 5p. A shell may have gaps between its marks, so its centre is a mean and needn't be a level. Weight in a distant band can pull a mark far out, and the centre too.", "The shares of the highest filled and the lowest empty state are means over any states that are degenerate with them. Those within 0.3 eV can differ, since a flatter band nearby can outweigh that state.", "The rest of the states lies in shells that aren't named, such as most elements' outer s, or in no orbital, as between the atoms. At the lowest empty state it is so large that the named shells are a poor description. Most metals' empty p shells aren't projected on, so their neighbours' counts and shares take in part of that weight.", "The empty d shell of Ba is projected on for the shares, and not for the counts.", "The d shell of Ba is wide enough to take in part of the neighbours' states, so its weight in the filled states can be too high.", "These states are calculated without spin–orbit coupling, which would split Ba 5p.", "The remaining notes are on the crystal's structure and ground state.", "The gap in r²SCAN is typically 20 to 30% too narrow, by our tests."], "values": {"filled_shells": {"Ba 5p": {"electrons_per_atom": 5.9, "centre_eV": -10.97, "lower_mark_eV": -11.4, "upper_mark_eV": -10.1}, "O 2p": {"electrons_per_atom": 5.3, "centre_eV": -1.8, "lower_mark_eV": -5.3, "upper_mark_eV": -0.3}, "H 1s": {"electrons_per_atom": 0.3, "centre_eV": -5.22, "lower_mark_eV": -6.2, "upper_mark_eV": -3.5}}, "shares_within_0.3_eV_of_the_valence_band_top_percent": {"O 2p": 90, "Ba 5d": 6, "the rest": 4}, "shares_within_0.3_eV_of_the_conduction_band_bottom_percent": {"Ba 5d": 68, "O 2p": 3, "H 1s": 1, "the rest": 28}, "shares_of_the_highest_filled_state_percent": {"O 2p": 93, "Ba 5d": 2, "H 1s": 1, "the rest": 5}, "shares_of_the_lowest_empty_state_percent": {"Ba 5d": 42, "H 1s": 3, "O 2p": 1, "the rest": 54}}, "structure": {"cell": {"a": 13.469, "b": 3.735, "c": 4.303, "beta": 97.49}, "sites": [["Ba", "4i", 0.3667, 0, 0.7886], ["O", "2a", 0, 0, 0], ["O", "4i", 0.1669, 0, 0.7055], ["H", "4i", 0.0976, 0, 0.762]], "relaxed_in": "r²SCAN", "starting_structure": "a calculated one from the Alexandria database"}, "ground_state": {"method": "r²SCAN", "program": "our DFT code", "energy_above_hull_meV_per_atom": 19, "magnetic_order": "none"}, "notes_on_the_results": {"notes": ["The highest energy at which Ba 5p holds most of the states is −10.43 eV, and the next band begins 4.75 eV above that."]}, "run_times": {"this_property": ["Our DFT code, r²SCAN single point with density of states, 2 runs (7 atoms, 294 k-points, 3,328-point k-mesh for the density of states): 12 to 16 s each on 16 vCPUs (AMD EPYC).", "Of these, the runs added for the analysis of the shells (methods run: r²SCAN) used 4.3 vCPU-minutes.", "Of these, the runs added for the analysis of the band edges (methods run: r²SCAN) used 3.2 vCPU-minutes.", "A calculation may also rest on runs that weren't added for it."]}}